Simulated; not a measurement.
{"formula": "CuTa2O6", "space_group": "C2/m", "property": "altermagnetism and spin splitting", "method": {"name": "r²SCAN+U (U = 3 eV on Cu)", "program": "dft", "known_error": "Its classing of a given order agreed with a second analysis for all 137 antiferromagnets in our tests, so it is as sure as the calculated order and structure."}, "notes": ["The values leave out spin–orbit coupling.", "The remaining notes are on the crystal's structure and ground state.", "In our tests on ten oxides and oxychlorides of divalent Cu, the gap in r²SCAN with a U missed measured ones by 0.4 eV on average, and was from 1.0 too narrow to 0.4 too wide.", "r²SCAN+U can choose the wrong magnetic order, or give one to a crystal that really has none."], "values": {"is_altermagnet": false, "largest_spin_moment_within_a_sphere_μB": 0.74}, "structure": {"cell": {"a": 9.785, "b": 3.786, "c": 6.4, "beta": 113.83}, "sites": [["Cu", "2a", 0, 0, 0], ["Ta", "4i", 0.1832, 0, 0.6492], ["O", "4i", 0.011, 0, 0.7107], ["O", "4i", 0.3035, 0, 0.4296], ["O", "4i", 0.345, 0, 0.9154]], "relaxed_in": "r²SCAN+U (U = 3 eV on Cu)", "starting_structure": "a calculated one from the Open Quantum Materials Database"}, "ground_state": {"method": "r²SCAN+U", "program": "dft", "energy_above_hull_meV_per_atom": 79, "magnetic_order": "antiferromagnetic"}, "notes_on_the_results": {"notes": ["In the calculated order, spins are parallel out to 3.79 Å, and opposed in all of the Cu–Cu pairs at 5.25 Å and in all at 6.40 Å. The real crystal's pattern can be another.", "It isn't an altermagnet, since a translation takes one spin's atoms to the other's, which makes the two spins' bands the same at every k-point. None of the orders that were searched is one.", "The remaining notes are on the crystal's structure and ground state.", "The crystal lies 79 meV per atom above another structure of this formula, one from OQMD in space group Pmmm."]}}